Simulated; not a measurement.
{"formula": "RbNp2Br11", "space_group": "Ibam", "property": "electric field gradients and quadrupole couplings", "method": {"name": "r²SCAN+U (U = 1 eV on Np)", "program": "dft", "known_error": "In our tests on 74 crystals, none a known magnet or with a U, 83 quadrupole couplings lay typically 10% from the measured ones, but small ones can be far off, and in four salts with nearly degenerate d orbitals Fe's Mössbauer splittings were mostly 1.6 to 3 times too large."}, "notes": ["The gradients are for atoms at rest. Vzz is the tensor's principal value of largest size. A coupling is the size of eQVzz/h, for the isotope's tabulated quadrupole moment Q (Stone, IAEA, INDC(NDS)-0833, 2021). A site's number counts its element's sites in the structure's order.", "Spin–orbit coupling is left out, which can move the gradients at and beside Np. In our tests it moved some heavy elements' by next to nothing, and Bi's in Bi₂Se₃ by over half.", "The gradients are those of the magnetic state, whose order, uneven filling of the orbitals or slight distortion can give a site a gradient or an asymmetry that the structure's symmetry forbids. Where it makes a site's atoms differ, the largest is given. An NQR line leaves out the hyperfine field of that order, which would split it.", "The remaining notes are on the crystal's structure and ground state.", "The ground state's moments on neptunium are the spins alone, without the orbital moments that spin–orbit coupling brings. The real moments on neptunium, and their order, may be quite different, or they may vanish.", "r²SCAN+U can choose the wrong magnetic order, or give one to a crystal that really has none."], "caution": "The crystal's structure or ground state is in some doubt; see the notes after the results.", "structure": {"cell": {"a": 12.946, "b": 13.187, "c": 14.393}, "sites": [["Rb", "4a", 0, 0, 0.25], ["Np", "8j", 0.1516, 0.3402, 0], ["Br", "4d", 0.5, 0, 0], ["Br", "8j", 0.212, 0.693, 0], ["Br", "16k", 0.0429, 0.2413, 0.1301], ["Br", "16k", 0.2441, 0.0597, 0.3684]], "relaxed_in": "r²SCAN+U (U = 1 eV on Np)", "starting_structure": "a calculated one from the Alexandria database"}, "values": {"sites": {"Rb": {"Vzz_1e21_V_per_m2": 0.89, "asymmetry": 0.56, "isotope": "87Rb", "quadrupole_coupling_size_MHz": 2.86, "highest_NQR_line_MHz": 1.51}, "Np": {"Vzz_1e21_V_per_m2": null}, "Br1": {"Vzz_1e21_V_per_m2": 23.1, "asymmetry": 0.14, "Vzz_axis": "towards a neighbouring Np", "isotope": "79Br", "quadrupole_coupling_size_MHz": 173, "highest_NQR_line_MHz": 86.7}, "Br2": {"Vzz_1e21_V_per_m2": 10.2, "asymmetry": 0.4, "Vzz_axis": "at 18° to its shortest bond (to Np)", "isotope": "79Br", "quadrupole_coupling_size_MHz": 75.8, "highest_NQR_line_MHz": 38.9}, "Br3": {"Vzz_1e21_V_per_m2": 19.2, "asymmetry": 0.15, "Vzz_axis": "towards a neighbouring Np", "isotope": "79Br", "quadrupole_coupling_size_MHz": 143, "highest_NQR_line_MHz": 71.8}, "Br4": {"Vzz_1e21_V_per_m2": 18.0, "asymmetry": 0.19, "Vzz_axis": "towards a neighbouring Np", "isotope": "79Br", "quadrupole_coupling_size_MHz": 135, "highest_NQR_line_MHz": 67.7}}}, "ground_state": {"method": "r²SCAN+U", "program": "dft", "energy_above_hull_meV_per_atom": 121, "magnetic_order": "antiferromagnetic"}, "notes_on_the_results": {"notes": ["In 10²¹ V/m², Vzz comes out as +10.6 (asymmetry 0.10) at Np. That isn't given as a value, since the f shell may be partly filled, and this calculation can't be relied on for which of its orbitals are filled.", "By Löwdin's projections, Br1's p orbital along the axis of Vzz holds 1.61 electrons, and the two across it 1.83 each on average; Br3's p orbital along the axis of Vzz holds 1.61 electrons, and the two across it 1.81 each on average; Br4's p orbital along the axis of Vzz holds 1.62 electrons, and the two across it 1.81 each on average. These counts move charge from anions to cations, so they compare only between sites with like neighbours, and to about 0.03 electron. In our tests such counts followed large changes of a gradient, but not always those of about 10%.", "The remaining notes are on the crystal's structure and ground state.", "The electrons with a U may settle in several states, and this is the lowest that a search found in this cell."]}, "run_times": {"this_property": ["r²SCAN+U single point with electric field gradients (28 atoms, 32 k-points, spin-polarised): 1.9 min on 16 vCPUs (Intel Xeon).", "r²SCAN+U single point (28 atoms, 32 k-points, spin-polarised): 3.3 min on 16 vCPUs (Intel Xeon).", "Together these used 84 vCPU-minutes."]}}